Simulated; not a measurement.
{"formula": "Tl3Pb2PuTe6", "space_group": "C2/m", "property": "relaxed structure and formation energy", "method": {"name": "r²SCAN+rVV10", "program": "dft", "known_error": "On compounds of Pa to Cm in our tests, with or without rVV10, it missed over 50 measured formation enthalpies by 0.07 to 0.08 eV per atom and 147 volumes by 2.2% on average."}, "notes": ["A learned potential took the relaxation's first steps, and DFT finished it. No distortion of lower symmetry was looked for, except any that an order of spins or orbitals brings, so the crystal may be unstable against one.", "The values with spin–orbit coupling rest on a further run, with no atom moved and the spins started along c. All the others leave it out. With Pa to Cm we haven't tested the coupling's effect on the formation energy against measurement, and it can differ much between functionals and between programs.", "The hull is built from a list of measured and predicted phases of these elements, in the same method. Most of those were relaxed by a learned potential and then loosely by DFT, which in a few left the potential's cell as it was.", "In our tests the cohesive energies of Th to Cm missed by up to 1 eV per atom.", "Without spin–orbit coupling, which lowers free atoms of Tl, Pb, Bi and Po, the cohesive energy is too high.", "The density takes Pu's mass number as 244.", "The states at the Fermi level are averaged over about 0.1 eV.", "A label such as Tl1 counts that element's sites, in the structure's order.", "The formation energy is relative to hcp Tl, fcc Pb, distorted δ-Pu (not its usual form, antiferromagnetic in r²SCAN+rVV10, unlike the real metal) and trigonal Te.", "Our list of phases has no other structure of this formula, so none was compared.", "A partly filled 5f shell has several states in r²SCAN, and a calculation can end in one that is up to 0.1 eV per atom above the lowest, with another gap and another ranking of the magnetic orders. In our tests, r²SCAN's volumes for metals with moments on plutonium ran from 6% too small to 10% too large.", "The moments on plutonium are the spins alone, without the orbital moment, which opposes the spin and is usually as large or larger. The real moments on plutonium, and their order, may be quite different, and in many such metals they vanish. With five 5f electrons plutonium's real moment is about 1 μB at most, and with six it is zero, so a larger spin here doesn't mean a larger real moment.", "Plutonium has no stable isotope, so this crystal is radioactive.", "DFT can miss strong correlation in the 5f bands of plutonium, so the real states at the Fermi level may be quite different.", "r²SCAN+rVV10 can give a metal moments that are too large, or that the real one lacks, and can choose the wrong order."], "structure": {"cell": {"a": 7.871, "b": 13.605, "c": 8.148, "beta": 108.67}, "sites": [["Tl", "2a", 0, 0, 0], ["Tl", "4g", 0, 0.3256, 0], ["Pb", "4h", 0, 0.1641, 0.5], ["Pu", "2d", 0, 0.5, 0.5], ["Te", "4i", 0.2662, 0, 0.7397], ["Te", "8j", 0.2338, 0.3414, 0.7294]], "relaxed_in": "r²SCAN+rVV10", "before_relaxation": {"source": "a calculated one from the Alexandria database", "space_group": "C2/m", "cell": {"a": 8.012, "b": 13.801, "c": 8.279, "beta": 108.63}, "sites": [["Tl", "2a", 0, 0, 0], ["Tl", "4g", 0, 0.3286, 0], ["Pb", "4h", 0, 0.1649, 0.5], ["Pu", "2d", 0, 0.5, 0.5], ["Te", "4i", 0.2652, 0, 0.7286], ["Te", "8j", 0.2289, 0.3437, 0.7206]]}}, "values": {"formation_energy_eV_per_atom": -0.567, "energy_above_hull_meV_per_atom": 47, "cohesive_energy_eV_per_atom": 3.23, "band_gap_eV": 0.0, "states_at_fermi_level_per_eV_per_atom": 0.57, "unenhanced_sommerfeld_coefficient_mJ_per_K2_per_mol_of_atoms": 1.35, "density_g_per_cm3": 8.19, "volume_Å3_per_atom": 34.44, "magnetic_order": "antiferromagnetic", "kind_of_order_is_decided_in_this_method": true, "net_moment_μB_per_formula_unit": 0.0, "formation_energy_with_spin_orbit_eV_per_atom": -0.519, "band_gap_with_spin_orbit_eV": 0.0, "states_at_fermi_level_with_spin_orbit_per_eV_per_atom": 0.51, "dimensions_of_bonding": 3, "is_polar": false, "nearest_neighbours_Å": {"Pu–Te": 3.05, "Pb–Te": 3.22, "Tl–Te": 3.3}, "neighbours": {"Tl1": "6 Te (4 at 3.31 and 2 at 3.43 Å) [TlTe₆ octahedron, angles 81 to 99°]", "Tl2": "6 Te (2 at 3.30, 2 at 3.32 and 2 at 3.39 Å) [TlTe₆ octahedron, angles 81 to 97°]", "Pb": "6 Te (2 at 3.22, 2 at 3.24 and 2 at 3.25 Å) [PbTe₆ octahedron, angles 84 to 93°]", "Pu": "6 Te (4 at 3.05 and 2 at 3.08 Å) [PuTe₆ octahedron]", "Te1": "1 Pu at 3.08 Å, 2 Pb at 3.25 Å and 3 Tl (2 at 3.32 and 1 at 3.43 Å)", "Te2": "1 Pu at 3.05 Å, 2 Pb at 3.22 and 3.24 Å and 3 Tl (1 at 3.30, 1 at 3.31 and 1 at 3.39 Å)"}, "lowest_mixture_of_other_formulas": [{"formula": "Tl4PbTe3", "space_group": "I4/mcm", "share_of_atoms": 0.5, "formation_energy_eV_per_atom": -0.394, "structure_is_from": "the Materials Project"}, {"formula": "PbTe", "space_group": "Fm-3m", "share_of_atoms": 0.208, "formation_energy_eV_per_atom": -0.489, "structure_is_from": "the Materials Project"}, {"formula": "PuTe3", "space_group": "Cmcm", "share_of_atoms": 0.167, "formation_energy_eV_per_atom": -0.963, "structure_is_from": "the Materials Project"}, {"formula": "PuTe2", "space_group": "P4/nmm", "share_of_atoms": 0.125, "formation_energy_eV_per_atom": -1.239, "structure_is_from": "the Materials Project"}], "energy_above_that_mixture_meV_per_atom": 47}, "notes_on_the_results": {"notes": ["Through its 6 Te, each Tl shares edges with 6 Tl, 4 Pb and 2 Pu, and corners with 4 Pb and 2 Pu. Through its 6 Te, Pb shares edges with 6 Tl, 3 Pb and 3 Pu, and corners with 6 Tl. Through its 6 Te, Pu shares edges with 6 Tl and 6 Pb, and corners with 6 Tl."]}, "run_times": {"relaxation_and_ground_state": ["The learned potential PET-OMat, first guess at the structure, which DFT may not use (12 atoms): 10 s on 4 vCPUs (AMD EPYC).", "r²SCAN+rVV10 single point (12 atoms, 3×3×3 k-mesh, spin-polarised): 4.7 min on 4 vCPUs (Intel Xeon).", "r²SCAN+rVV10 single point, 11 runs (spin-polarised, light settings): from 52 s (12 atoms, 144 k-points) to 6.7 min (24 atoms, 72 k-points) on 16 vCPUs, summing to 26 min.", "r²SCAN+rVV10 relaxation, 3 runs (spin-polarised): from 5.9 min (24 atoms, 120 k-points, 4 steps) to 11 min (12 atoms, 100 k-points, 8 steps) on 16 vCPUs, summing to 26 min.", "r²SCAN+rVV10 single point with band energies (24 atoms, 120 k-points, bands at 108 k-points, spin-polarised): 6.8 min on 16 vCPUs (AMD EPYC).", "r²SCAN+rVV10 single point with density of states (24 atoms, 30 k-points, 240-point k-mesh for the density of states, spin-polarised): 1.7 min on 16 vCPUs (AMD EPYC).", "r²SCAN+rVV10+SOC single point with density of states (24 atoms, 30 k-points, 240-point k-mesh for the density of states): 32 min on 16 vCPUs (AMD EPYC).", "Together these used 25 vCPU-hours."]}}